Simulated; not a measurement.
{"formula": "MgMn10N8", "space_group": "C2/m", "property": "relaxed structure and formation energy", "method": {"name": "r²SCAN", "program": "dft", "known_error": "On magnetic metals in our tests, it missed measured formation enthalpies by 0.08 eV per atom and volumes by 2% on average. Its competing phases and elements may have used any of our builds. Put on one zero, their energies agreed within 0.13 meV per atom in nine of ten, but about one magnetic run in fifty ended in another state."}, "notes": ["The hull is built from a list of measured and predicted phases of these elements, in the same method. Most of those were relaxed by a learned potential and then loosely by DFT, which in a few left the potential's cell as it was.", "In our tests the cohesive energies of 22 transition metals missed by 0.4 eV per atom on average, and a compound carries its elements' errors in proportion.", "The states at the Fermi level are averaged over about 0.1 eV.", "A label such as Mn1 counts that element's sites, in the structure's order.", "The formation energy is relative to hcp Mg, antiferromagnetic δ-Mn (lower in r²SCAN than its usual form) and N₂ molecules.", "Our list of phases has no other structure of this formula, so none was compared.", "r²SCAN can give a metal moments that are too large, or that the real one lacks, and can choose the wrong order.", "r²SCAN's large moments on Mn made several metals' volumes over 5% too large in our tests."], "caution": "Some of these results are doubtful; see the notes after them.", "values": {"formation_energy_eV_per_atom": -0.575, "energy_above_hull_meV_per_atom": 66, "cohesive_energy_eV_per_atom": 4.38, "band_gap_eV": 0.0, "states_at_fermi_level_per_eV_per_atom": 0.35, "unenhanced_sommerfeld_coefficient_mJ_per_K2_per_mol_of_atoms": 0.82, "density_g_per_cm3": 5.81, "volume_Å3_per_atom": 10.32, "magnetic_order": "antiferromagnetic", "kind_of_order_is_decided_in_this_method": true, "net_moment_μB_per_formula_unit": 0.0, "dimensions_of_bonding": 3, "is_polar": false, "nearest_neighbours_Å": {"Mn–N": 1.97, "Mg–N": 2.12}, "neighbours": {"Mg": "4 N (2 at 2.12 and 2 at 2.14 Å) and 12 Mn at 2.89 to 2.99 Å", "Mn1 and Mn2": "5 N at 2.02 to 2.13 Å, 11 Mn at 2.83 to 2.95 Å and 1 Mg at 2.89 to 2.95 Å", "Mn3": "3 N (1 at 1.97, 1 at 1.98 and 1 at 2.11 Å) and 12 Mn at 2.83 to 3.05 Å", "Mn4": "4 N (1 at 2.01, 1 at 2.03 and 2 at 2.09 Å), 10 Mn at 2.85 to 3.04 Å and 2 Mg at 2.99 Å", "Mn5": "5 N at 2.05 to 2.13 Å, 10 Mn at 2.86 to 3.04 Å and 2 Mg at 2.98 Å", "N1 and N2": "5 Mn at 1.97 to 2.13 Å and 1 Mg at 2.12 to 2.14 Å", "N3 and N4": "6 Mn at 1.98 to 2.13 Å"}, "lowest_mixture_of_other_formulas": [{"formula": "Mn3N2", "space_group": "I4/mmm", "share_of_atoms": 0.789, "formation_energy_eV_per_atom": -0.585, "structure_is_from": "the Materials Project"}, {"formula": "MgMnN2", "space_group": "R-3m", "share_of_atoms": 0.21, "formation_energy_eV_per_atom": -0.854, "structure_is_from": "the Materials Project"}], "energy_above_that_mixture_meV_per_atom": 66}, "structure": {"cell": {"a": 14.79, "b": 4.185, "c": 6.604, "beta": 106.37}, "sites": [["Mg", "2a", 0, 0, 0], ["Mn", "4i", 0.0931, 0, 0.4588], ["Mn", "4i", 0.182, 0, 0.9172], ["Mn", "4i", 0.2746, 0, 0.3557], ["Mn", "4i", 0.3572, 0, 0.8058], ["Mn", "4i", 0.4553, 0, 0.2775], ["N", "4i", 0.0482, 0, 0.7228], ["N", "4i", 0.1401, 0, 0.2002], ["N", "4i", 0.3203, 0, 0.0798], ["N", "4i", 0.4041, 0, 0.5477]], "relaxed_in": "r²SCAN", "before_relaxation": {"source": "a calculated one from the Alexandria database", "space_group": "C2/m", "cell": {"a": 14.582, "b": 4.076, "c": 6.641, "beta": 107.28}, "sites": [["Mg", "2a", 0, 0, 0], ["Mn", "4i", 0.0971, 0, 0.4642], ["Mn", "4i", 0.18, 0, 0.9218], ["Mn", "4i", 0.2823, 0, 0.3243], ["Mn", "4i", 0.3514, 0, 0.7877], ["Mn", "4i", 0.4576, 0, 0.2821], ["N", "4i", 0.0481, 0, 0.7229], ["N", "4i", 0.1454, 0, 0.2077], ["N", "4i", 0.3242, 0, 0.0723], ["N", "4i", 0.4016, 0, 0.546]]}}, "notes_on_the_results": {"notes": ["DFT reaches this structure both by itself and after a learned potential has taken the relaxation's first steps. No distortion of lower symmetry was looked for, except any that an order of spins or orbitals brings, so the crystal may be unstable against one.", "Through its 4 N, Mg shares edges with 4 Mn, and corners with 12 Mn. Through its 3 to 5 N, each Mn shares edges with 0 to 1 Mg and 2 to 8 Mn, and corners with 0 to 2 Mg and 7 to 10 Mn (Mn–N–Mn 89 to 179°).", "Without a U, r²SCAN may turn an insulating nitride with moments into a metal: in our tests HSE06 opened a gap of over 0.3 eV in 12 of 40 such metals."]}, "run_times": {"relaxation_and_ground_state": ["The learned potential PET-OMat, first guess at the structure, which DFT may not use (19 atoms): 12 s on 4 vCPUs (AMD EPYC).", "r²SCAN single point, 2 runs (19 atoms, 60 k-points, spin-polarised): 22 to 32 s each on 4 vCPUs (Intel Xeon).", "r²SCAN single point, 70 runs (spin-polarised): from 8 s to 48 s (both of those: 19 atoms, 240 k-points, light settings) on 16 vCPUs, summing to 24 min.", "r²SCAN relaxation, 7 runs (spin-polarised): from 20 s (19 atoms, 80 k-points, 6 steps) to 88 s (38 atoms, 112 k-points, 13 steps) on 16 vCPUs, summing to 6.6 min.", "r²SCAN single point with band energies (38 atoms, 240 k-points, bands at 183 k-points, spin-polarised): 97 s on 16 vCPUs (AMD EPYC).", "Together these used 8.7 vCPU-hours."]}}